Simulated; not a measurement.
{"formula": "Y3CuGeS7", "space_group": "P6_3", "property": "point defect", "of": {"defect": "Cu on Y's site"}, "method": {"name": "HSE06 supercell at one k-point, with the atoms held where r²SCAN left them after a search in PBEsol, and corrected for its size", "program": "VASP 6.6.1, with our DFT code for the band gap and the permittivities, and pydefect 0.10.1 for the correction"}, "notes": ["Charges from +2 to −4 were calculated, in a supercell of 48 atoms whose images lie 9.8 Å apart. There, at one mean-value k-point, away from Γ, VASP relaxed 26 defect structures with PBEsol, and then, with r²SCAN, the best at each charge that the defect held. A relaxation stops, often at its first step in the second functional, once it is predicted to gain under 4 meV more in the first or 8 meV in the second, and that gain is counted. One that runs out of steps may have up to 50 meV left. The size correction (after Kumagai and Oba) uses a static permittivity of 14.6 to 16.4 by axis.", "Only the nearest neighbours are listed, so longer bonds may be left out.", "The remaining notes are on the crystal's structure and ground state.", "r²SCAN puts Cu's and Ag's filled d levels too high, so such a compound's gap is typically 0.6 to 1.1 eV too narrow, and can close."], "caution": "Some of these results are doubtful; see the notes after them.", "structure": {"cell": {"a": 9.844, "c": 5.855}, "sites": [["Y", "6c", 0.1359, 0.3582, 0], ["Cu", "2a", 0, 0, 0.0673], ["Ge", "2b", "1/3", "2/3", 0.4185], ["S", "2b", "1/3", "2/3", 0.7929], ["S", "6c", 0.0987, 0.577, 0.2593], ["S", "6c", 0.1013, 0.2581, 0.5462]], "relaxed_in": "r²SCAN", "starting_structure": "a calculated one from the Materials Project"}, "values": {"host_band_gap_eV": 2.86, "stable_charges": null, "transition_levels": [{"charges": "+1/-1", "above_valence_band_eV": null, "below_conduction_band_eV": null}, {"charges": "-1/-2", "above_valence_band_eV": null, "below_conduction_band_eV": null}, {"charges": "-2/-4", "above_valence_band_eV": null, "below_conduction_band_eV": null}]}, "ground_state": {"method": "r²SCAN", "program": "our DFT code", "energy_above_hull_meV_per_atom": 0, "magnetic_order": "none"}, "notes_on_the_results": {"notes": ["VASP then ran HSE06 on seven of the defect's structures and on the perfect cell, with the atoms held. Those are the states that were stable in r²SCAN or might become so, with any other spin that lay lowest in PBEsol but that neither of the two could hold, and the hybrid hasn't tested any other charge. The valence-band top is the perfect cell's highest level, moved by r²SCAN's step from its k-point to the true top, and the gap of 2.9 eV is HSE06's by our DFT code.", "The study in r²SCAN has these doubts. The energy at a charge of +2 turns on whether one of its orbitals shifts with a band edge from r²SCAN to HSE06, so neither that nor its levels are settled. A separate search, for the crystal's doping limits, found this defect lower, with a formation energy at the valence-band top of 2.70 eV at a charge of −1. So which charges are stable isn't settled, nor is any level or energy that this undercuts. Whether a charge more positive than 0 is stable isn't known, since that turns on an energy that this method can't give. The hybrid ran only on its structures, so a level beside a charge of 0, −1 and −2 isn't settled here either.", "As the Fermi level rises through the gap, the defect's charge seems to go from +1 to −1, then −2, then −4. (+1/−1) isn't settled, and came out 0.32 eV above the valence-band top and 2.54 eV below the conduction-band bottom. It takes more than one electron at once, but there the charge 0 lies 0.04 eV higher, so near that a negative U isn't shown. (−1/−2) isn't settled, and came out 1.19 eV above the valence-band top and 1.67 eV below the conduction-band bottom. (−2/−4) isn't settled, and came out 2.73 eV above the valence-band top and 0.13 eV below the conduction-band bottom. It takes more than one electron at once (negative U), and there the charge −3 lies 0.46 eV higher.", "Counting from the valence-band top, the study from r²SCAN's energies, in the same gap, has (+2/0) at 0.14 eV; (0/−1) at 0.66 eV; (−1/−2) at 1.33 eV; (−2/−4) at 2.75 eV. Not all of that study's levels are settled.", "At a charge of −2, it has 3 S at 2.22 to 2.34 Å and 1 Cu at 2.38 Å, where Y had 8 S at 2.74 to 3.31 Å and 1 Cu at 3.11 Å (of which 5 S are now 3.15 to 4.46 Å away), and lies 1.6 Å off the site. At a charge of −1, with one unpaired electron and 53% of the atoms' spin on one Cu, it has 5 S at 2.39 to 2.56 Å, where Y had 8 S at 2.74 to 3.31 Å and 1 Cu at 3.11 Å (of which 1 Cu is now 3.59 Å away and 3 S are now 3.71 to 4.13 Å away), and lies 0.9 Å off the site. At a charge of −4, it has 4 S at 2.26 to 2.77 Å and 1 Cu at 2.43 Å, where Y had 8 S at 2.74 to 3.31 Å and 1 Cu at 3.11 Å (of which 4 S are now 3.22 to 4.32 Å away), and lies 1.4 Å off the site. At a charge of +1, with one unpaired electron and 61% of the atoms' spin on two Cu and one S, it has 4 S at 2.21 to 2.35 Å, where Y had 8 S at 2.74 to 3.31 Å and 1 Cu at 3.11 Å (of which 1 Cu is now 4.14 Å away and 4 S are now 3.06 to 4.34 Å away), and lies 1.3 Å off the site, and one S atom has moved 1.4 Å towards the defect's site, and two S have formed a bond of 2.11 Å.", "Where Cu has a partly filled d or f shell, its levels are less sure, since its structures and spins come from semilocal functionals, and a hybrid too can misplace such a shell. That near the conduction-band bottom, and at so high a charge, (−2/−4) may not lie in the gap at all, given the error of the correction for the cell's size. Not every starting structure settled in the search for a distortion that traps a hole at a charge of −4, so a lower state at a charge of −3 may have been missed.", "HSE06 often makes so wide a gap too narrow, by a few tenths of an eV or, in the widest, by over 2 eV, so levels may lie further from one edge or both than is given, and one just inside the true gap may be missed."], "on_the_method": {"known_error": "This sort of defect wasn't checked systematically, but donors' levels deeper than 0.1 eV were 0.3 eV from measured ones on average, and anion vacancies' 0.5 eV."}}, "run_times": {"this_property": ["Our DFT code, r²SCAN single point (24 atoms, 36 k-points): 18 s on 4 vCPUs (AMD EPYC).", "Our DFT code, HSE06 single point with band energies (24 atoms, 36 k-points, bands at 3 k-points): 3.8 min on 16 vCPUs (AMD EPYC).", "Our DFT code, r²SCAN single point with band energies (24 atoms, 45 k-points, bands at 4 k-points): 28 s on 4 vCPUs (AMD EPYC).", "Our DFT code, r²SCAN DFPT Γ-point phonons, permittivity and Born charges with their ground state (24 atoms, 45 k-points, further k-points of its own for the field's response): 2.0 min on 16 vCPUs (AMD EPYC).", "pydefect, finite-size charge corrections, 34 runs: 2 to 4 s each on 4 vCPUs, summing to 73 s.", "Its runs, timed or not, include those on the perfect crystal, and the semilocal search for the defect's structures."]}}